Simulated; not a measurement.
{"formula": "AmCmZr2O7", "space_group": "Imma", "property": "magnetic ordering temperature, exchange couplings and magnons", "method": {"name": "r²SCAN fit to collinear orders' energies, with a classical Monte Carlo", "program": "The DFT code and UppASD 6.0.2", "known_error": "Our tests had too few crystals with such spins to give its error."}, "notes": ["These values belong to the calculated collinear order, which may well not be the real one, and another order would have others.", "Because of the f moments of Am and Cm, none of the figures below is given as a value.", "The couplings are from the energies of collinear orders, with the relaxed crystal held. 14 runs were made, in cells of up to 44 atoms. The k-meshes have 32 to 72 points.", "The Curie–Weiss temperature is much rougher than an ordering temperature, and can have the wrong sign where couplings compete.", "The remaining notes are on the crystal's structure and ground state.", "Nearly all the compounds of Am and Cm from which the hull is built are copies of like elements' compounds, so a missing competing phase is likelier than usual.", "A partly filled 5f shell has several states in r²SCAN, and a calculation can end in one that is up to 0.1 eV per atom above the lowest, with another gap and another ranking of the magnetic orders. In our tests against measurement, r²SCAN bound trivalent americium too weakly, by about 0.8 eV for each Am atom, and tetravalent by 0.4. So it can make americium divalent where it really isn't.", "The ground state's moments on americium are the spins alone, without the orbital moments that spin–orbit coupling brings. In trivalent americium, the usual kind, the orbital moment cancels the spin, so americium may really have no moment.", "r²SCAN puts the filled 5f levels of americium too high and the empty ones too low, so the real gap may be much wider than r²SCAN's, as it was by 1.5 to 2 eV in our tests of three dioxides.", "With spin–orbit coupling a gap in r²SCAN is usually too narrow, so it needn't be nearer the real one than the gap without.", "r²SCAN can choose the wrong magnetic order, or give one to a crystal that really has none."], "caution": "Some of these results are doubtful; see the notes after them.", "structure": {"cell": {"a": 7.549, "b": 7.538, "c": 10.669}, "sites": [["Am", "4a", 0, 0, 0], ["Cm", "4c", 0.25, 0.25, 0.25], ["Zr", "4b", 0, 0, 0.5], ["Zr", "4d", 0.25, 0.25, 0.75], ["O", "4e", 0, 0.25, 0.124], ["O", "4e", 0, 0.25, 0.4149], ["O", "4e", 0, 0.25, 0.8358], ["O", "16j", 0.2097, 0.0392, 0.6254]], "relaxed_in": "r²SCAN", "starting_structure": "a guess, made by putting other elements into another crystal's structure, with its cell estimated from like compounds, by learned potentials and a fit to DFT's volumes"}, "values": {"curie_temperature_K": null}, "ground_state": {"method": "r²SCAN", "program": "dft", "energy_above_hull_meV_per_atom": 1, "magnetic_order": "ferrimagnetic"}, "notes_on_the_results": {"notes": ["They are fitted to E = −Σ J e·e over pairs of unit vectors, so a positive J favours parallel spins. There are 7 couplings, out to 6.5 Å, which take in those of longer bonds. Of the couplings, 2 are too small to tell from none, and taken as none. The fit misses the energies by 0.04 meV per spin, where those energies span 10 meV per spin. The spins are Am 6.0 and Cm 7.0 μB, by the orders' net moments. Spin–orbit coupling is left out, and the functional describes the f moments of Am and Cm badly, so what follows may be far from the truth.", "The chief couplings in meV, each with the first atom's number of such neighbours and how their spins lie: Am–Am +2.70 (2 at 3.77 Å, parallel), +0.03 (4 at 6.54 Å, parallel); Am–Cm −2.63 (4 at 3.77 Å, opposed), +0.07 (4 at 6.54 Å, opposed); Cm–Cm −3.65 (2 at 3.77 Å, parallel).", "All of one atom's couplings add up to: Am +15.7, Cm +2.91 meV. In such a sum each counts as positive where it favours this order. In the model, parallel spins lie 10 meV per spin above this order, with the structure held.", "Cooled in UppASD, the model ends in a spiral or canted state, 0.50 meV per spin below this order. That gain is 9.7% of the cooled state's energy. In that state the Am–Cm pairs at 3.77 Å that are opposed in this order have a mean cosine of −0.68, and the Cm–Cm pairs at 3.77 Å that are parallel in this order have a mean cosine of −0.08.", "In a classical Monte Carlo (UppASD) the cooled state orders at 14 K, against 43 K in mean field. That state isn't the collinear order that was calculated. The Curie–Weiss temperature is −46 K for these classical spins. In a ferrimagnet the Curie–Weiss temperature describes only the susceptibility far above the transition, and says little about the transition itself.", "With the same couplings, quantum spins that all had one S would have mean-field and Curie–Weiss temperatures (S + 1)/S times as large as these classical ones. But the model's moments differ in size, and if the real spins do too, no such factor holds."]}, "run_times": {"this_property": ["r²SCAN single point, 14 runs (spin-polarised): from 22 s (22 atoms, 72 k-points) to 2.0 min (44 atoms, 36 k-points) on 16 vCPUs, summing to 14 min.", "UppASD, classical Heisenberg Monte Carlo temperature scan with the model's ground state (4 spins and 24 couplings per cell, supercells of some thousands of spins): 27 s on 16 vCPUs (Intel Xeon).", "Together these used 3.9 vCPU-hours."]}}